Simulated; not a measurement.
{"formula": "Li2AgAs", "space_group": "P6_3/mmc", "property": "band gap", "method": {"name": "HSE06, without phonons or spin–orbit coupling", "program": "dft", "known_error": "In our tests HSE06 closed several narrow gaps, of up to 0.3 eV, and an optical one of 0.75 eV. A zero can also be false where the real crystal has a lower symmetry."}, "caution": "The crystal's structure or ground state is in some doubt; see the notes after the results.", "values": {"band_gap_eV": 0.0}, "structure": {"cell": {"a": 4.483, "c": 7.833}, "sites": [["Li", "4f", "1/3", "2/3", 0.5827], ["Ag", "2b", 0, 0, 0.25], ["As", "2c", "1/3", "2/3", 0.25]], "relaxed_in": "r²SCAN", "starting_structure": "a calculated one, made by putting other elements into a structure from the Materials Project or the Crystallography Open Database and relaxing it with the learned potential PET-OMat"}, "ground_state": {"method": "r²SCAN", "program": "dft", "energy_above_hull_meV_per_atom": 4, "band_gap_eV": 0.0, "magnetic_order": "none"}, "notes_on_the_results": {"notes": ["The valence and conduction bands overlap, by at least 0.08 eV.", "The remaining notes are on the crystal's structure and ground state.", "Only estimates put some other structures of this formula higher, so one may still be lower. They rest partly on a stored DFT result in the DFT code's r²SCAN+D4, shifted by a fit to the scale of the DFT code's r²SCAN, and partly on a structure that a learned potential relaxed, and DFT didn't."]}, "run_times": {"this_property": ["HSE06 single point with band energies (8 atoms, 144 k-points, bands at 1 k-point): 16 s on 16 vCPUs (Intel Xeon)."]}}